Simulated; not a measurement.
{"formula": "Cs3SI", "space_group": "Pnma", "property": "relaxed structure and formation energy", "method": {"name": "r²SCAN+rVV10", "program": "dft"}, "notes": ["A learned potential took the relaxation's first steps, and DFT finished it. No distortion of lower symmetry was looked for, except any that an order of spins or orbitals brings, so the crystal may be unstable against one.", "The values with spin–orbit coupling rest on a further run, with no atom moved. All the others leave it out.", "The hull is built from a list of measured and predicted phases of these elements, in the same method. Most of those were relaxed by a learned potential and then loosely by DFT, which in a few left the potential's cell as it was.", "A label such as Cs1 counts that element's sites, in the structure's order.", "The formation energy is relative to bcc Cs, orthorhombic S₈ and solid I₂.", "Our list of phases has no other structure of this formula, so none was compared.", "The gap in r²SCAN+rVV10 is typically 20 to 30% too narrow, by our tests."], "values": {"formation_energy_eV_per_atom": -1.453, "energy_above_hull_meV_per_atom": 35, "cohesive_energy_eV_per_atom": 2.83, "band_gap_eV": 2.25, "gap_is_direct": false, "least_direct_gap_eV": 2.29, "density_g_per_cm3": 3.88, "volume_Å3_per_atom": 47.75, "magnetic_order": "none", "formation_energy_with_spin_orbit_eV_per_atom": -1.449, "band_gap_with_spin_orbit_eV": 2.24, "least_direct_gap_with_spin_orbit_eV": 2.28, "dimensions_of_bonding": 3, "is_polar": false, "nearest_neighbours_Å": {"Cs–S": 3.26, "Cs–I": 3.8}, "neighbours": {"Cs1": "3 S (2 at 3.45 and 1 at 3.47 Å), 2 I at 3.99 and 4.34 Å and 1 Cs at 4.16 Å", "Cs2": "1 S at 3.26 Å and 4 I (2 at 3.80 and 2 at 3.81 Å) [CsSI₄ square pyramid]", "Cs3": "3 S (2 at 3.43 and 1 at 3.59 Å), 2 Cs at 3.97 Å and 2 I at 4.04 Å", "S": "7 Cs at 3.26 to 3.59 Å", "I": "8 Cs at 3.80 to 4.34 Å"}, "lowest_mixture_of_other_formulas": [{"formula": "Cs2S", "space_group": "Pnma", "share_of_atoms": 0.6, "formation_energy_eV_per_atom": -1.279, "structure_is_from": "the Materials Project"}, {"formula": "CsI", "space_group": "Pm-3m", "share_of_atoms": 0.4, "formation_energy_eV_per_atom": -1.802, "structure_is_from": "the Materials Project"}], "energy_above_that_mixture_meV_per_atom": 35}, "structure": {"cell": {"a": 9.014, "b": 5.367, "c": 19.74}, "sites": [["Cs", "4c", 0.0145, 0.25, 0.091], ["Cs", "4c", 0.1623, 0.25, 0.7023], ["Cs", "4c", 0.3693, 0.25, 0.9562], ["S", "4c", 0.2681, 0.25, 0.5444], ["I", "4c", 0.1371, 0.25, 0.3034]], "relaxed_in": "r²SCAN+rVV10", "before_relaxation": {"source": "a calculated one from the Alexandria database", "space_group": "Pnma", "cell": {"a": 9.358, "b": 5.354, "c": 20.733}, "sites": [["Cs", "4c", 0.0159, 0.25, 0.0855], ["Cs", "4c", 0.1609, 0.25, 0.696], ["Cs", "4c", 0.3693, 0.25, 0.9558], ["S", "4c", 0.2649, 0.25, 0.5423], ["I", "4c", 0.1466, 0.25, 0.3006]]}}, "notes_on_the_results": {"notes": ["No moments survive from a start with parallel spins.", "The band gap is indirect, from a point near k = (0.46, 0.46, 0.08) to Γ. The least direct gap lies at Γ. Here k is in the reciprocal axes of the conventional cell."], "on_the_method": {"known_error": "On compounds with a large volume per atom in our tests, it missed measured formation enthalpies by 0.06 eV per atom and volumes by 1.7% on average. Its competing phases and elements may have used any of our builds. Put on one zero, their energies agreed within 0.13 meV per atom in nine of ten, but about one magnetic run in fifty ended in another state."}}, "run_times": {"relaxation_and_ground_state": ["The learned potential PET-MAD, first guess at the structure, which DFT may not use (20 atoms): 16 s on 4 vCPUs (AMD EPYC).", "r²SCAN+rVV10 single point (20 atoms, 12 k-points, spin-polarised): 12 s on 16 vCPUs (Intel Xeon).", "r²SCAN+rVV10 single point (20 atoms, 8 k-points): 11 s on 4 vCPUs (AMD EPYC).", "r²SCAN+rVV10 relaxation, 2 runs (20 atoms): 18 s (40 k-points, 2 steps) and 26 s (12 k-points, 7 steps) on 16 vCPUs (Intel Xeon).", "r²SCAN+rVV10 single point with band energies, 3 runs (20 atoms, 12 k-points): from 9 s (bands at 22 k-points) to 14 s (bands at 6 k-points) on 16 vCPUs, summing to 36 s.", "r²SCAN+rVV10+SOC single point with band energies (20 atoms, 8 k-points, bands at 13 k-points): 18 s on 16 vCPUs (AMD EPYC).", "Together these used 31 vCPU-minutes."]}}